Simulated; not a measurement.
{"formula": "Cu3NbS4", "space_group": "P-43m", "property": "the gap in a hybrid that is tuned to an exact condition in this crystal", "method": {"name": "an optimally tuned hybrid, starting from the crystal as relaxed in r²SCAN", "program": "Our DFT code; Quantum ESPRESSO 7.5 and the patched development version 8.0dev_s227 for the tuning; Wannier90 4.0.3", "run_in": "an optimally tuned hybrid with spin–orbit coupling", "in_general": "It is a PBE-based variant of Wing et al.'s hybrid (arXiv:2012.03278). Exact exchange has a share 1/ε∞ at long range. At short range it is tuned until removing an electron from a valence Wannier function costs its level's depth. Elements beyond Ni bring spin–orbit coupling. On 16 simple solids' measured cells, ours missed measured gaps by 0.13 eV on average, 0.4 at worst, allowing for omitted zero-point motion. Quantum ESPRESSO gives the energies, Wannier90 the function, pydefect the images' term and our DFT code the bands. Our own scripts find the share and the function's level and spread, and take spin–orbit coupling and off-mesh edges from a simpler hybrid.", "caveats": ["With r²SCAN's permittivity in place of a hybrid's, this version's gaps lay 0.1 eV under the published method's on average in 16 solids, and 0.3 eV under at most."]}, "notes": ["The crystal as relaxed in r²SCAN was calculated, with no atom moved, in a hybrid based on PBE whose share of exact exchange changes smoothly with the distance between electrons, from one value to another, and is half-way at 1.3 Å. That distance, set by a range parameter of 0.2 per bohr, is held fixed. Quantum ESPRESSO and Wannier90 tuned the share, and our DFT code gave the bands."], "caution": "Some of these results are doubtful; see the notes after them.", "structure": {"cell": {"a": 5.485}, "sites": [["Cu", "3c", 0, 0.5, 0.5], ["Nb", "1b", 0.5, 0.5, 0.5], ["S", "4e", 0.2568, 0.2568, 0.2568]], "relaxed_in": "r²SCAN", "starting_structure": "a measured one from the Crystallography Open Database"}, "values": {"band_gap_by_the_optimally_tuned_hybrid_in_eV": 2.9, "excess_of_the_least_direct_gap_over_the_band_gap_by_the_optimally_tuned_hybrid_in_eV": 0.5, "tuned_share_of_exact_exchange_at_short_range_in_%": 22.8, "spread_of_the_Wannier_function_that_it's_tuned_on_in_Å²": 0.59}, "notes_on_the_results": {"notes": ["At long range the share is 16.3%, the inverse of the electronic permittivity, which by perturbation theory in r²SCAN is 6.12.", "The share at short range was tuned on a Wannier function of the topmost isolated valence bands (27 per formula unit). Of the functions nearest to Cu, which make up 43% of the levels near the valence top, it had the highest mean level in a first trial. Its centre is at Cu, and its spread is 0.59 Å². The functions nearest to S make up 57%, and tuning on one of them could move the gap by a few tenths of an eV or more.", "In exact theory, taking an electron out of the highest filled level costs just that level's depth. A solid's bands are too spread out to show whether a hybrid obeys this, so it is asked of the function. In a cell of 32 atoms, with 0.39 eV added for the hole's periodic images, taking the electron out cost 0.06 eV more than the depth at a share of 22%, and 0.29 eV less than the depth at a share of 27%. A straight line through those gives the tuned share, 22.8%. An error of a tenth in the images' term would move that by 0.6 points.", "Band gap in the tuned hybrid, with spin–orbit coupling: 2.90 eV, indirect, from R to X. The least direct gap is 3.40 eV, at a point near k = (0.5, 0.5, 0.3). Without the coupling the band gap is 2.93 eV. Here k is in the reciprocal axes of the conventional cell."]}, "run_times": {"this_calculation": ["Our DFT code, r²SCAN DFPT permittivity and Born charges with their ground state (8 atoms, 5×5×5 k-mesh, further k-points of its own for the field's response): 14 s on 4 vCPUs (AMD EPYC).", "pydefect, image-charge correction: 3 s on 4 vCPUs (AMD EPYC).", "Our DFT code, PBE-based global hybrid single point with band energies (8 atoms, 54 k-points, bands at 6 k-points): 29 s on 16 vCPUs (AMD EPYC).", "Our DFT code, range-separated hybrid single point (8 atoms, 54 k-points): 14 s on 16 vCPUs (AMD EPYC).", "Our DFT code, r²SCAN+SOC single point with band energies (8 atoms, 32 k-points, with a search for the band edges over many further k-points): 6 s on 16 vCPUs (AMD EPYC).", "Our DFT code, PBE-based global hybrid+SOC single point with band energies (8 atoms, 54 k-points, bands at 2 k-points): 2.0 min on 16 vCPUs (AMD EPYC)."]}}